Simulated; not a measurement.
{"formula": "K2Ni2ZrS4", "space_group": "P-1", "property": "effective masses", "method": {"name": "r²SCAN without spin–orbit coupling or phonons, as the bare bands' conductivity masses, averaged over each edge's carriers at 300 K", "program": "The DFT code and BoltzTraP2 26.3.1", "known_error": "We have no test on magnets, whose masses depend strongly on the functional."}, "notes": ["A carrier's mass is the harmonic mean over directions.", "The distance to the next band is the least at one k-point, among the states within 0.1 eV of the edge.", "The moments are held in their order, which a real crystal may have lost at 300 K. Another order, even of nearly the same energy, can halve or double a heavy mass.", "The remaining notes are on the crystal's structure and ground state.", "r²SCAN's large moments can open a gap in a chalcogenide or pnictide of Fe, Co or Ni that is really a metal, as FeSe is, though a real gap may also be over twice as wide.", "r²SCAN can choose the wrong magnetic order, or give one to a crystal that really has none."], "caution": "Some of these results are doubtful; see the notes after them.", "values": {"electron_mass_mₑ": 0.59, "electron_masses_by_direction_mₑ": {"along a": 0.3, "at 6° from the normal to the ab plane": 0.72, "at 13° from the normal to the ac plane": 2.5}, "electron_density_of_states_mass_mₑ": 0.74, "effective_density_of_conduction_states_at_300_K_per_cm3": 1.6e+19, "distance_to_the_next_conduction_band_of_its_spin_eV": 0.18, "hole_mass_mₑ": 0.79, "hole_masses_by_direction_mₑ": {"at 20° from b": 0.29, "at 5° from a": 3.5, "normal to the ab plane": 30}, "hole_density_of_states_mass_mₑ": 2.4, "effective_density_of_valence_states_at_300_K_per_cm3": 9.5e+19, "distance_to_the_next_valence_band_of_its_spin_eV": 0.3}, "structure": {"cell": {"a": 3.722, "b": 7.144, "c": 7.513, "alpha": 108.2, "beta": 90.53, "gamma": 104.95}, "sites": [["K", "2i", 0.1366, 0.2669, 0.5564], ["Ni", "2i", 0.3452, 0.628, 0.0068], ["Zr", "1a", 0, 0, 0], ["S", "2i", 0.18, 0.3934, 0.1759], ["S", "2i", 0.4775, 0.9555, 0.2242]], "relaxed_in": "r²SCAN", "starting_structure": "a calculated one from the Alexandria database"}, "ground_state": {"method": "r²SCAN", "program": "dft", "energy_above_hull_meV_per_atom": 23, "magnetic_order": "antiferromagnetic"}, "notes_on_the_results": {"notes": ["The gap of these bands, 0.11 eV, is well under HSE06's, 0.71, but HSE06 can overstate the gaps of such compounds, so either may be the nearer.", "The real crystal may be a metal, without these band edges.", "The magnetic cell is twice as large as the crystal's primitive cell. That folds the bands, so the next band can be the same one, brought from another wavevector.", "The remaining notes are on the crystal's structure and ground state.", "The crystal's relaxation began in space group C2/m with 9 atoms in the primitive cell, and didn't keep that symmetry.", "Against the structure on which the magnetic orders were first compared, the lowest one's relaxation shifts atoms by up to 0.12 Å."]}, "run_times": {"this_property": ["r²SCAN single point with band energies, 5 runs (18 atoms, 320 k-points, spin-polarised): from 2.0 min (bands at 88 k-points) to 4.2 min (bands at 268 k-points) on 16 vCPUs (Intel Xeon), summing to 14 min.", "BoltzTraP2, band interpolation and Boltzmann transport (18 atoms, 10 bands, 621 irreducible k-points): 8 s on 4 vCPUs (AMD EPYC).", "Together these used 3.8 vCPU-hours."]}}